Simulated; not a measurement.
{"material": "amorphous SiO₂/largely crystalline HfO₂ with an oxide layer of 50% Po and 50% Ti", "family": "dipole layers between amorphous silica and largely crystalline hafnia", "design": {"dopant": "Po", "codopant": "Ti", "share": 50}, "added_cations_1e14_per_cm2": {"Po": 3.63, "Ti": 3.63}, "method": "Learned potentials made this structure. NEP89 quenched the two films, and PET-MAD relaxed them, and then, with every mass set to 25 u, melted the middle of the stack at 5000 K, held it at 3200 K for 4.5 ps, cooled it to 1400 K in 9 ps and then to 100 K, and relaxed it. r²SCAN at 500 eV (PAW, Γ point, dipole correction) then relaxed it for up to 12 steps, towards 0.12 eV/Å. Atoms tagged 0 stayed where the potentials put them, and those tagged 2 moved as one body. The undoped stacks' and crystalline oxides' values were calculated beforehand in the DFT code, with the same PAW files. A threshold shift is the vacuum step of a blank, which is the same stack with a layer of HfO₂, less this stack's.", "check_against_measurements": "This method missed its check: for six elements, differences between mean shifts were 0.32 V off, where 0.25 was allowed and predicting no change gives 0.44. That supports a large change's direction, and not its size. The other quantities are unchecked. No measured shift was compared for Po. Measured with Ti alone, in other stacks: about +0.25 V for 1 nm of its oxide (Maeng et al., Applied Physics Letters 96, 082905, 2010).", "limits": "There is no silicon channel, gate metal or fixed charge, and the layer was put at the interface by hand. The potentials have no explicit long-range electrostatics. PET-MAD's energies favour large dipoles more than r²SCAN's do, so it probably exaggerates differences between layers. The slab's free faces can set its gap. The melt's height is fixed by an assumed volume for each oxide, which the added thickness mostly repeats.", "note": "This is one small glass. Its step scatters from glass to glass by 0.6 to 1.2 V, depending on the layer, so only the mean of many is a prediction. A state's shares are as the DFT code divides it among the atoms, and another division would give other shares.", "zero_of_the_shifts": "The blank only adds HfO₂ to HfO₂, which should shift nothing, yet its vacuum step lies 0.26 ± 0.05 V from that of the stack with no layer, for an unknown cause. So the zero of these shifts is unsure by about that much, and those from the blank were mostly more negative than the measured ones.", "threshold_shift_of_all_cells_V": {"mean": -0.823, "standard_error": 0.069, "cells": 125, "mean_from_the_stack_with_no_layer": -0.55}, "r2SCAN": {"vacuum_step_hafnia_less_silica_eV": 0.001, "slab_gap_eV": 2.262, "highest_filled_state_shares": {"Si": 0.0, "O": 0.94, "Hf": 0.04, "Ti": 0.01, "Po": 0.0}, "lowest_empty_state_shares": {"Si": 0.04, "O": 0.43, "Hf": 0.0, "Ti": 0.09, "Po": 0.44}, "threshold_shift_V": -2.143, "largest_force_left_eV_per_angstrom": 0.101, "dopants": {"Po": {"effective_coordination_number": 3.66, "oxygen_bond_angstrom": 2.083, "share_of_its_oxygens_on_Si": 0.62, "share_of_its_oxygens_on_Hf": 0.19}, "Ti": {"effective_coordination_number": 4.62, "oxygen_bond_angstrom": 1.88, "share_of_its_oxygens_on_Si": 0.33, "share_of_its_oxygens_on_Hf": 0.5}}, "Si_O_Si_bridges": 37, "oxygens_on_one_Si": 22, "O_O_bonds": 0}, "structure_from_the_learned_potentials": {"cell_angstrom": [10.5, 10.5, 29.0], "elements": "Si Si O O O Si O Si Si O O Si O O Si O O O O O O Si O O Si Si Si Si O O O Si O O O O Si O Si O O O O O Si O O O Si O O Si O Si O O Si O O O Si O Si O O O O O Si O Si O Hf O Hf O O O O O O O O O Hf Hf Hf Hf O O O O O O O Hf Hf Hf O O O O O Hf Hf O O O O Hf O Hf O O O Hf O Hf Hf O Hf O O Hf O O O O Hf Hf Hf O Hf O O O O O Hf O Hf O O O O Ti O O Po O Ti O Po O O Ti O O O O O Po O Po Ti O O O", "tags": "110100111011100001001011010000100110001000000011011111000101111100111011111111111121212121222112112221222221222212122122121212212121112121111222111111111111111111111111", "positions_angstrom": [[10.06, 2.898, 15.183], [5.792, 7.548, 9.469], [6.332, 1.3, 5.104], [2.231, 5.648, 10.076], [5.314, 8.679, 8.312], [4.929, 1.329, 5.958], [3.508, 2.554, 13.099], [7.634, 4.312, 10.36], [2.69, 10.298, 10.662], [9.841, 3.925, 6.832], [0.562, 6.186, 15.034], [9.222, 2.55, 12.382], [8.087, 3.164, 11.402], [1.359, 10.039, 5.351], [8.41, 9.022, 7.299], [3.289, 8.158, 5.531], [5.456, 6.79, 6.328], [6.014, 4.239, 10.346], [3.045, 9.826, 7.544], [9.927, 9.384, 6.87], [4.477, 6.64, 9.912], [8.284, 3.799, 7.293], [5.322, 4.228, 12.894], [2.995, 5.088, 14.334], [10.483, 0.13, 5.996], [5.898, 9.117, 14.625], [7.74, 1.018, 5.879], [6.879, 6.454, 7.022], [4.402, 2.863, 6.038], [0.426, 1.409, 6.866], [1.624, 0.81, 10.013], [3.821, 6.833, 6.31], [3.861, 0.31, 5.268], [10.02, 5.944, 17.712], [7.639, 10.474, 18.194], [8.003, 7.577, 6.694], [0.567, 2.962, 7.258], [3.082, 6.84, 7.789], [0.316, 1.779, 9.997], [7.867, 2.301, 6.865], [8.279, 9.181, 8.891], [9.19, 0.723, 5.125], [6.716, 6.516, 8.642], [3.444, 5.372, 5.684], [4.472, 10.071, 8.317], [1.948, 3.514, 6.683], [0.186, 9.187, 13.772], [7.351, 10.44, 10.945], [2.856, 9.693, 5.914], [8.667, 7.63, 13.026], [9.524, 0.855, 9.63], [3.431, 5.809, 8.962], [6.376, 7.925, 10.939], [3.282, 1.282, 16.514], [8.104, 3.951, 8.885], [0.556, 2.949, 8.876], [3.469, 4.04, 6.634], [2.288, 8.71, 10.424], [7.447, 10.14, 6.661], [5.865, 7.527, 14.192], [1.653, 4.999, 15.308], [2.869, 0.071, 12.225], [10.035, 8.391, 12.559], [0.524, 7.147, 12.024], [3.98, 4.497, 8.139], [5.157, 0.792, 7.492], [9.71, 9.254, 11.21], [8.616, 1.113, 12.809], [7.195, 0.432, 12.493], [7.414, 4.981, 6.597], [8.735, 10.045, 10.185], [0.52, 3.338, 18.605], [7.523, 6.592, 19.799], [9.27, 3.585, 16.391], [5.921, 9.28, 18.271], [2.187, 5.485, 19.665], [9.235, 2.65, 20.15], [4.534, 9.88, 14.223], [0.079, 2.407, 11.477], [0.289, 0.139, 17.872], [8.076, 6.243, 15.508], [7.376, 2.863, 18.42], [2.32, 9.611, 23.887], [5.836, 7.927, 20.177], [2.317, 2.926, 22.361], [0.573, 1.481, 19.565], [5.817, 8.175, 22.367], [9.307, 9.282, 18.551], [4.068, 6.772, 21.881], [5.822, 2.653, 20.329], [9.319, 9.607, 23.892], [7.567, 9.294, 22.074], [2.317, 1.55, 23.834], [7.188, 5.28, 18.051], [9.187, 7.945, 20.228], [4.07, 0.261, 23.459], [2.338, 9.14, 18.366], [0.445, 10.015, 15.674], [2.318, 6.801, 23.837], [0.568, 9.294, 22.071], [0.571, 6.773, 21.88], [9.389, 3.378, 13.732], [0.568, 4.044, 22.069], [5.818, 2.927, 22.362], [7.569, 0.26, 23.46], [2.316, 4.359, 23.888], [7.566, 6.774, 21.881], [7.505, 7.911, 18.215], [4.067, 1.523, 21.878], [7.568, 5.51, 23.46], [0.57, 1.522, 21.876], [9.318, 2.926, 22.361], [9.595, 8.607, 16.412], [5.819, 4.355, 23.89], [3.987, 0.23, 17.581], [4.068, 5.51, 23.462], [7.569, 1.522, 21.877], [4.076, 6.654, 19.759], [0.569, 5.51, 23.459], [9.318, 6.797, 23.834], [9.137, 3.993, 18.354], [4.068, 4.045, 22.073], [2.436, 7.925, 20.249], [9.318, 8.176, 22.365], [2.303, 0.209, 19.696], [4.071, 9.297, 22.07], [9.318, 1.546, 23.83], [5.888, 5.326, 20.252], [2.319, 8.177, 22.364], [4.025, 1.358, 19.721], [0.569, 0.261, 23.457], [2.349, 0.628, 15.228], [2.577, 3.932, 18.349], [4.134, 8.111, 18.28], [5.817, 9.604, 23.896], [1.933, 8.977, 16.457], [9.319, 4.357, 23.888], [2.409, 2.692, 20.217], [7.584, 1.329, 19.747], [2.205, 5.077, 16.794], [0.455, 6.537, 19.758], [5.819, 1.545, 23.829], [7.569, 4.045, 22.071], [5.815, 6.796, 23.836], [4.267, 2.093, 15.445], [5.827, 4.0, 18.929], [8.205, 5.724, 10.909], [4.395, 2.844, 18.377], [4.867, 2.866, 11.462], [4.423, 5.252, 18.283], [9.735, 6.772, 16.16], [0.588, 8.132, 18.604], [6.265, 6.33, 16.389], [4.11, 0.018, 9.846], [2.238, 2.127, 17.357], [4.331, 3.835, 14.472], [9.208, 5.379, 19.961], [9.414, 0.202, 20.002], [1.061, 3.531, 15.008], [10.148, 1.302, 15.28], [5.862, 1.393, 12.549], [7.049, 6.592, 12.445], [7.006, 9.816, 13.636], [2.462, 7.066, 11.607], [3.512, 0.79, 13.819], [5.601, 4.604, 15.529], [5.677, 0.165, 19.756], [6.104, 9.134, 16.208]]}, "structure_after_r2SCAN": {"cell_angstrom": [10.5, 10.5, 29.0], "elements": "Si Si O O O Si O Si Si O O Si O O Si O O O O O O Si O O Si Si Si Si O O O Si O O O O Si O Si O O O O O Si O O O Si O O Si O Si O O Si O O O Si O Si O O O O O Si O Si O Hf O Hf O O O O O O O O O Hf Hf Hf Hf O O O O O O O Hf Hf Hf O O O O O Hf Hf O O O O Hf O Hf O O O Hf O Hf Hf O Hf O O Hf O O O O Hf Hf Hf O Hf O O O O O Hf O Hf O O O O Ti O O Po O Ti O Po O O Ti O O O O O Po O Po Ti O O O", "tags": "110100111011100001001011010000100110001000000011011111000101111100111011111111111121212121222112112221222221222212122122121212212121112121111222111111111111111111111111", "positions_angstrom": [[9.867, 3.088, 14.965], [5.796, 7.55, 9.48], [6.332, 1.3, 5.104], [2.263, 5.619, 10.113], [5.314, 8.679, 8.312], [4.929, 1.329, 5.958], [3.294, 2.738, 12.87], [7.54, 4.316, 10.324], [2.621, 10.27, 10.587], [9.841, 3.925, 6.832], [0.257, 6.38, 14.757], [9.135, 2.56, 12.25], [7.994, 3.081, 11.247], [1.359, 10.039, 5.351], [8.41, 9.022, 7.299], [3.289, 8.158, 5.531], [5.456, 6.79, 6.328], [5.934, 4.193, 10.192], [3.045, 9.826, 7.544], [9.927, 9.384, 6.87], [4.494, 6.638, 9.906], [8.284, 3.799, 7.293], [5.094, 4.409, 12.661], [2.61, 5.394, 13.774], [10.483, 0.13, 5.996], [5.639, 9.283, 14.383], [7.74, 1.018, 5.879], [6.879, 6.454, 7.022], [4.402, 2.863, 6.038], [0.426, 1.409, 6.866], [1.528, 0.722, 9.877], [3.821, 6.833, 6.31], [3.861, 0.31, 5.268], [9.747, 6.202, 17.398], [7.363, 10.689, 17.932], [8.003, 7.577, 6.694], [0.567, 2.962, 7.258], [3.082, 6.84, 7.789], [0.277, 1.751, 9.946], [7.867, 2.301, 6.865], [8.279, 9.181, 8.891], [9.19, 0.723, 5.125], [6.716, 6.516, 8.642], [3.444, 5.372, 5.684], [4.472, 10.071, 8.317], [1.948, 3.514, 6.683], [0.195, 9.298, 13.595], [7.272, 10.506, 10.836], [2.856, 9.693, 5.914], [8.625, 7.774, 12.94], [9.437, 0.922, 9.544], [3.436, 5.819, 8.976], [6.377, 7.945, 10.936], [3.052, 1.562, 16.336], [8.104, 3.951, 8.885], [0.556, 2.949, 8.876], [3.469, 4.04, 6.634], [2.348, 8.664, 10.481], [7.447, 10.14, 6.661], [5.478, 7.748, 13.828], [1.394, 5.237, 14.915], [2.711, 0.214, 12.114], [10.02, 8.45, 12.436], [0.471, 7.166, 11.93], [3.98, 4.497, 8.139], [5.157, 0.792, 7.492], [9.703, 9.328, 11.106], [8.549, 1.127, 12.714], [7.088, 0.552, 12.359], [7.414, 4.981, 6.597], [8.684, 10.111, 10.137], [0.283, 3.661, 18.308], [7.264, 6.848, 19.533], [9.057, 3.828, 16.12], [5.63, 9.539, 18.064], [1.931, 5.789, 19.288], [8.99, 2.931, 19.829], [4.376, 10.236, 14.115], [0.042, 2.377, 11.429], [0.123, 0.321, 17.6], [7.699, 6.53, 15.206], [7.115, 3.101, 18.121], [2.062, 9.907, 23.592], [5.585, 8.228, 19.87], [2.06, 3.223, 22.066], [0.366, 1.777, 19.267], [5.559, 8.472, 22.072], [9.055, 9.534, 18.268], [3.81, 7.068, 21.586], [5.562, 2.938, 20.027], [9.061, 9.903, 23.597], [7.309, 9.59, 21.779], [2.059, 1.847, 23.539], [6.937, 5.52, 17.754], [8.902, 8.224, 19.919], [3.812, 0.558, 23.164], [2.05, 9.39, 18.136], [0.276, 10.188, 15.461], [2.06, 7.097, 23.542], [0.31, 9.59, 21.776], [0.313, 7.069, 21.585], [9.177, 3.518, 13.518], [0.31, 4.34, 21.774], [5.56, 3.224, 22.066], [7.311, 0.556, 23.165], [2.058, 4.655, 23.593], [7.308, 7.07, 21.586], [7.195, 8.095, 17.892], [3.809, 1.819, 21.582], [7.31, 5.807, 23.165], [0.312, 1.818, 21.581], [9.06, 3.223, 22.066], [9.344, 8.833, 16.148], [5.561, 4.652, 23.595], [3.794, 0.494, 17.341], [3.81, 5.807, 23.167], [7.311, 1.819, 21.582], [3.818, 6.928, 19.481], [0.311, 5.806, 23.164], [9.061, 7.094, 23.539], [8.876, 4.249, 18.079], [3.81, 4.341, 21.778], [2.185, 8.199, 19.952], [9.06, 8.473, 22.07], [2.065, 0.488, 19.446], [3.813, 9.593, 21.775], [9.06, 1.843, 23.535], [5.629, 5.606, 19.963], [2.061, 8.473, 22.069], [3.77, 1.653, 19.462], [0.311, 0.558, 23.162], [2.113, 0.87, 15.088], [2.337, 4.224, 18.027], [3.875, 8.358, 18.0], [5.56, 9.901, 23.6], [1.746, 9.134, 16.212], [9.061, 4.653, 23.593], [2.162, 3.0, 19.91], [7.339, 1.588, 19.467], [2.165, 5.23, 16.31], [0.181, 6.795, 19.498], [5.561, 1.841, 23.534], [7.311, 4.341, 21.776], [5.557, 7.092, 23.541], [3.964, 2.427, 15.254], [5.58, 4.26, 18.646], [8.056, 5.683, 10.991], [4.142, 3.128, 18.07], [4.733, 2.943, 11.3], [4.208, 5.556, 17.979], [9.411, 7.001, 15.859], [0.316, 8.367, 18.339], [5.954, 6.651, 16.245], [4.065, 0.04, 9.822], [1.964, 2.328, 17.208], [4.016, 4.126, 14.217], [8.946, 5.649, 19.663], [9.186, 0.496, 19.665], [0.855, 3.73, 14.715], [9.968, 1.5, 15.081], [5.814, 1.593, 12.377], [7.01, 6.692, 12.515], [6.828, 9.94, 13.483], [2.413, 7.001, 11.674], [3.243, 1.031, 13.668], [5.205, 4.972, 15.215], [5.424, 0.456, 19.503], [5.851, 9.161, 15.967]]}, "run_times": ["melt and quench of 2 cells with the learned potential PET-MAD, 64 runs (168 atoms): 2,137 to 4,847 s each on 4 vCPUs (AMD EPYC, Intel Xeon).", "r²SCAN relaxation, 127 runs (168 atoms): 443 to 2,405 s each on 16 vCPUs (AMD EPYC, Intel Xeon).", "HSE06 single point, 4 runs (168 atoms): 873 to 1,854 s each on 16 vCPUs (AMD EPYC, Intel Xeon)."]}